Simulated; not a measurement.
{"formula": "Al3TiN4", "space_group": "Pm-3m", "property": "a calculation that gave no result", "of": {"calculation": "a core-hole calculation", "settings": {"element": "Ti", "functional": "hse06"}}, "method": {"name": "a core-hole calculation in HSE06, for the crystal as relaxed in r²SCAN", "program": "dft"}, "caution": "The crystal's structure or ground state is in some doubt; see the notes after the results.", "structure": {"cell": {"a": 4.109}, "sites": [["Al", "3c", 0, 0.5, 0.5], ["Ti", "1a", 0, 0, 0], ["N", "1b", 0.5, 0.5, 0.5], ["N", "3d", 0.5, 0, 0]], "relaxed_in": "r²SCAN", "starting_structure": "an ordered model of a disordered alloy, made by putting other elements into a structure from the Materials Project or the Crystallography Open Database and relaxing it with the learned potential PET-OMat"}, "ground_state": {"method": "r²SCAN", "program": "dft", "energy_above_hull_meV_per_atom": 293, "magnetic_order": "ferromagnetic", "kind_of_order_is_decided_in_this_method": false}, "notes_on_the_results": {"notes": ["The DFT code gave no binding energy, since with the hole the supercell's moments or occupations changed by more than it allows for a hole.", "The remaining notes are on the crystal's structure and ground state.", "The magnetic order is undecided, since the lowest states are too close to rank with confidence. DFT often gives a metal weak moments that the real one lacks, so this one's may not be real."]}, "run_times": {"this_calculation": ["HSE06 single point, 2 runs (8 atoms, 432 k-points, spin-polarised): 53 to 65 s each on 16 vCPUs (AMD EPYC).", "HSE06 ΔSCF core-level binding energy from a ground state and a core-hole run, with its final state rejected (64 atoms, 54 k-points, spin-polarised): 23 min on 16 vCPUs (AMD EPYC).", "Together these used 6.7 vCPU-hours."]}}